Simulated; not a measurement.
{"formula": "AgI", "space_group": "P4/nmm", "property": "band gap under pressure", "method": {"name": "r²SCAN+rVV10, from cells of slightly less and more volume with the shape and atoms relaxed, at 0 K", "program": "our DFT code", "known_error": "In our tests of r²SCAN on nine mostly stiff crystals without moments, the gap's dE/d ln V was on average 1.0 eV from the measured one and its dE/dP 7 meV per GPa, though a soft crystal's error per GPa can be many times that."}, "notes": ["Its molecules, chains or layers are only weakly bound to one another, so the modulus, and any slope per GPa, is rough.", "The slopes leave out spin–orbit coupling, which can change them.", "The remaining notes are on the crystal's structure and ground state.", "r²SCAN+rVV10 puts Cu's and Ag's filled d levels too high, so such a compound's gap is typically 1 to 2 eV too narrow, and can close.", "With spin–orbit coupling a gap in r²SCAN+rVV10 is usually too narrow, so it needn't be nearer the real one than the gap without."], "values": {"gap_slope_with_pressure_meV_per_GPa": -114, "gap_slope_with_log_volume_eV": 1.96, "least_direct_gap_slope_with_log_volume_eV": 1.96, "hydrostatic_bulk_modulus_GPa": 17.1}, "measured": ["Measured on AgI (P63mc): bulk modulus 24 GPa (295 K).", "Measured on AgI (wurtzite, P63mc): bulk modulus 23.84 GPa (298 K, adiabatic, Hill average of measured single-crystal constants, ultrasonic pulse).", "Measured on AgI (β, P63mc): bulk modulus 24 GPa."], "structure": {"origin_choice": 2, "cell": {"a": 4.394, "c": 6.44}, "sites": [["Ag", "2a", 0.75, 0.25, 0], ["I", "2c", 0.25, 0.25, 0.2912]], "relaxed_in": "r²SCAN+rVV10", "starting_structure": "a calculated one from the Materials Project"}, "ground_state": {"method": "r²SCAN+rVV10", "program": "our DFT code", "energy_above_hull_meV_per_atom": 0, "band_gap_eV": 1.72, "band_gap_with_spin_orbit_eV": 1.46, "magnetic_order": "none"}, "repeats": [{"of": "a calculation under pressure", "report": ["This is VASP's calculation of the response to pressure, in r²SCAN+rVV10, after the crystal was relaxed again.", "Under pressure: with 2% less and more volume (steps of 0.02 in ln V), and the shape and atoms relaxed, the pressure changes by +0.35 and −0.31 GPa, which is a bulk modulus of 16.4 GPa.", "The r²SCAN+rVV10 gap changes by −39 meV when squeezed and by +40 meV when stretched, so dE/d ln V is 1.98 eV and dE/dP is −120.6 meV per GPa.", "The gap stays direct, so the least direct gap has the same slope.", "To allow for noise, this repeat takes a kink 1.5 times as large as a first run would. It may leave a strained cell's shape less fully relaxed, and doesn't refine its search for the band edges."], "run_times": {"this_calculation": ["The learned potential PET-OMat, finite-difference Hessian to precondition DFT's relaxation, 6 runs (4 atoms): 9 s each on 4 vCPUs, summing to 54 s."]}}], "notes_on_the_results": {"notes": ["With 2% less and more volume (steps of 0.02 in ln V), and the shape and atoms relaxed, the pressure changes by +0.37 and −0.32 GPa, which is a bulk modulus of 17.1 GPa. Each 1% of volume changes a by 0.19% and c by 0.62%.", "The r²SCAN+rVV10 gap changes by −39 meV when squeezed and by +39 meV when stretched, so dE/d ln V is 1.96 eV and dE/dP is −114.4 meV per GPa.", "The gap stays direct, so the least direct gap has nearly the same slope."]}, "run_times": {"this_property": ["Our DFT code, r²SCAN+rVV10 relaxation in a fixed cell, 5 runs (4 atoms, 294 k-points): from 8 s (1 step) to 13 s (3 steps) on 4 vCPUs (AMD EPYC), summing to 54 s.", "Our DFT code, r²SCAN+rVV10 single point with band energies, 3 runs (4 atoms, 72 k-points, bands at 42 k-points): 5 to 6 s each on 4 vCPUs (AMD EPYC), summing to 16 s.", "Together these used 4.7 vCPU-minutes."]}}